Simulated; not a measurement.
{"formula": "Na6CdBr6Cl2", "space_group": "Fm-3m", "property": "refractive index and optical absorption", "method": {"name": "r²SCAN+rVV10 by independent particles, moved to HSE06's gap, without excitons, local fields, phonons or spin–orbit coupling", "program": "dft", "known_error": "In our tests on 54 crystals with direct gaps over 1.2 eV, it missed the refractive index measured below the gap by 3% on average, while Abbe numbers were about a quarter too high, and absorption near the edge was often only half the measured."}, "notes": ["The onsets rest on HSE06's gap, which is too narrow in such halides, and leave out excitons, which lower a real edge and so take back part of that error. In our tests on five, that gap lay from 1.5 eV under the measured edge of absorption to 0.3 above it.", "The remaining notes are on the crystal's structure and ground state.", "The gap of a halide in r²SCAN+rVV10 is typically 25 to 35% too narrow, by our tests."], "values": {"refractive_index_at_long_wavelengths": 1.72, "electronic_permittivity": 2.96, "refractive_index_at_589_nm": 1.75, "abbe_number": 34, "onset_of_direct_absorption_at_1_per_μm_eV": 4.87, "onset_above_band_gap_eV": 0.29, "onset_of_direct_absorption_at_10_per_μm_eV": 5.58, "direct_absorption_at_589_nm_per_μm": 0, "efficiency_of_an_ideal_solar_cell_0.5_μm_thick_by_direct_absorption_percent": 0.0}, "structure": {"cell": {"a": 11.565}, "sites": [["Na", "24d", 0, 0.25, 0.25], ["Cd", "4a", 0, 0, 0], ["Br", "24e", 0.2414, 0, 0], ["Cl", "8c", 0.25, 0.25, 0.25]], "relaxed_in": "r²SCAN+rVV10", "starting_structure": "a calculated one, made by putting other elements into a structure from the Materials Project or the Crystallography Open Database and relaxing it with the learned potential PET-OMat"}, "ground_state": {"method": "r²SCAN+rVV10", "program": "dft", "energy_above_hull_meV_per_atom": 9, "magnetic_order": "none"}, "notes_on_the_results": {"notes": ["Every transition is moved up by 0.66 eV, which makes the least direct gap 4.58 eV, as in HSE06. That is also its band gap.", "The transition across r²SCAN+rVV10's least direct gap, at Γ, is forbidden or nearly so: its Kane energy 2|p|²/m is under 0.01 eV. The first transition at that point whose mean Kane energy is 1 eV or more lies 0.28 eV higher.", "Up to 12 eV, the mean ε₂, smoothed by 0.1 eV, has peaks of 1.3 at 6.0 eV, 3.3 at 7.6 eV, 4.5 at 9.9 eV and 4.9 at 11.0 eV."]}, "run_times": {"this_property": ["HSE06 single point with band energies (15 atoms, 16 k-points, bands at 2 k-points): 16 s on 16 vCPUs (Intel Xeon).", "r²SCAN+rVV10 single point with independent-particle optics (15 atoms, 4×4×4 k-mesh, 135 bands, k·p interpolation between the k-points): 58 s on 4 vCPUs (Intel Xeon).", "r²SCAN+rVV10 single point with independent-particle optics (15 atoms, 4×4×4 k-mesh, 1 k-point for the optics, 35 empty bands): 45 s on 4 vCPUs (Intel Xeon).", "Together these used 11 vCPU-minutes."]}}